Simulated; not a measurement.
{"material": "amorphous SiO₂/largely crystalline HfO₂ with an oxide layer of 75% C and 25% Ag", "family": "dipole layers between amorphous silica and largely crystalline hafnia", "design": {"dopant": "C", "codopant": "Ag", "share": 25}, "added_cations_1e14_per_cm2": {"Ag": 1.81, "C": 5.44}, "method": "Learned potentials made this structure. NEP89 quenched the two films, and PET-MAD relaxed them, and then, with every mass set to 25 u, melted the middle of the stack at 5000 K, held it at 3200 K for 4.5 ps, cooled it to 1400 K in 9 ps and then to 100 K, and relaxed it. r²SCAN at 500 eV (PAW, Γ point, dipole correction) then relaxed it for up to 12 steps, towards 0.12 eV/Å. Atoms tagged 0 stayed where the potentials put them, and those tagged 2 moved as one body. The undoped stacks' and crystalline oxides' values were calculated beforehand in the DFT code, with the same PAW files. A threshold shift is the vacuum step of a blank, which is the same stack with a layer of HfO₂, less this stack's. In trials with C alone, no chain of bonds joined the silica to the hafnia in 12 of 16 cells. The shift of such a cell is that of two separate faces with the oxide between them, and not of a bonded gate stack. About half of the carbon was free CO₂.", "check_against_measurements": "This method missed its check: for six elements, differences between mean shifts were 0.32 V off, where 0.25 was allowed and predicting no change gives 0.44. That supports a large change's direction, and not its size. The other quantities are unchecked. No measured shift was compared for Ag. No measured shift was compared for C.", "limits": "There is no silicon channel, gate metal or fixed charge, and the layer was put at the interface by hand. The potentials have no explicit long-range electrostatics. PET-MAD's energies favour large dipoles more than r²SCAN's do, so it probably exaggerates differences between layers. The slab's free faces can set its gap. The melt's height is fixed by an assumed volume for each oxide, which the added thickness mostly repeats.", "note": "This is one small glass. Its step scatters from glass to glass by 0.6 to 1.2 V, depending on the layer, so only the mean of many is a prediction. A state's shares are as the DFT code divides it among the atoms, and another division would give other shares.", "zero_of_the_shifts": "The blank only adds HfO₂ to HfO₂, which should shift nothing, yet its vacuum step lies 0.26 ± 0.05 V from that of the stack with no layer, for an unknown cause. So the zero of these shifts is unsure by about that much, and those from the blank were mostly more negative than the measured ones.", "threshold_shift_of_all_cells_V": {"mean": -0.97, "standard_error": 0.121, "cells": 117, "mean_from_the_stack_with_no_layer": -0.696}, "r2SCAN": {"vacuum_step_hafnia_less_silica_eV": -0.772, "slab_gap_eV": 3.647, "highest_filled_state_shares": {"Si": 0.0, "O": 0.46, "Hf": 0.04, "C": 0.0, "Ag": 0.5}, "lowest_empty_state_shares": {"Si": 0.0, "O": 0.43, "Hf": 0.51, "C": 0.02, "Ag": 0.04}, "threshold_shift_V": -1.006, "largest_force_left_eV_per_angstrom": 0.715, "dopants": {"Ag": {"effective_coordination_number": 3.84, "oxygen_bond_angstrom": 2.378, "share_of_its_oxygens_on_Si": 0.0, "share_of_its_oxygens_on_Hf": 0.78}, "C": {"effective_coordination_number": 2.33, "oxygen_bond_angstrom": 1.204, "share_of_its_oxygens_on_Si": 0.07, "share_of_its_oxygens_on_Hf": 0.36}}, "Si_O_Si_bridges": 47, "oxygens_on_one_Si": 2, "O_O_bonds": 0}, "structure_from_the_learned_potentials": {"cell_angstrom": [10.5, 10.5, 30.0], "elements": "Si O O Si O O O O O O O O O O Si O O O O Si O Si O Si O O O Si O O Si O Si Si O O O O O Si O O Si Si Si Si Si O O O O O O Si Si O O O Si Si Si Si O O O O O O Si Si O O O O O Hf O O Hf Hf O O O Hf Hf O Hf O Hf O O Hf O O O O O O O O O O Hf Hf O Hf O Hf Hf Hf O O Hf O O O O O O O O Hf O O O O O O Hf O O Hf O Hf Hf O Hf O Hf Hf Hf O O O O C O O O O O O Ag Ag O C O C O C O C O C O", "tags": "011000001100101101111111010100100110011011101011111001101100001100000110122221121212221222111222221221211121111121112211121121211222111122212122111111111111111111111", "positions_angstrom": [[5.218, 5.362, 8.052], [1.198, 6.191, 11.765], [8.124, 3.855, 9.301], [4.324, 3.213, 6.164], [1.137, 1.319, 5.979], [6.629, 0.207, 6.182], [0.399, 10.289, 8.134], [4.559, 6.758, 7.493], [2.41, 4.801, 9.795], [2.007, 1.488, 12.848], [2.836, 3.386, 5.522], [2.194, 7.564, 6.709], [0.812, 8.089, 9.978], [7.838, 1.337, 8.299], [1.71, 3.376, 9.371], [9.589, 6.009, 10.129], [4.456, 1.588, 6.292], [9.147, 9.421, 9.898], [6.148, 6.959, 11.636], [8.814, 1.568, 12.357], [5.429, 5.366, 9.632], [4.765, 9.45, 9.316], [2.396, 2.256, 10.343], [6.01, 2.67, 11.828], [0.028, 6.51, 5.561], [9.224, 10.491, 12.47], [10.154, 7.907, 7.714], [0.066, 7.013, 10.962], [5.563, 3.87, 5.287], [4.366, 4.037, 7.586], [0.877, 1.684, 13.996], [4.326, 9.26, 6.341], [7.028, 4.199, 5.989], [9.479, 4.721, 9.139], [9.641, 7.898, 11.973], [3.38, 8.829, 8.705], [7.637, 2.713, 6.198], [6.043, 8.373, 9.344], [4.493, 2.142, 12.123], [1.472, 2.885, 6.258], [3.846, 6.024, 11.624], [7.272, 9.2, 11.693], [6.067, 8.436, 10.99], [0.607, 7.782, 6.391], [2.46, 5.267, 11.364], [0.201, 0.11, 6.512], [8.863, 9.251, 11.505], [5.948, 4.306, 11.984], [9.969, 2.228, 13.317], [7.273, 2.082, 12.74], [4.75, 9.477, 10.969], [1.792, 2.91, 7.85], [9.182, 0.542, 6.201], [5.36, 5.614, 11.219], [7.829, 2.289, 9.612], [9.522, 5.233, 7.61], [6.355, 2.246, 10.298], [2.5, 3.95, 12.301], [10.381, 8.952, 8.946], [7.81, 1.194, 6.697], [5.103, 0.162, 6.734], [3.623, 8.076, 7.28], [0.137, 3.678, 9.593], [8.906, 1.844, 10.753], [5.194, 0.178, 8.341], [0.514, 9.245, 5.677], [6.644, 5.122, 7.284], [0.252, 3.848, 5.785], [9.777, 5.136, 6.023], [2.898, 2.422, 11.898], [1.482, 2.919, 15.009], [8.309, 4.967, 5.302], [7.253, 4.566, 21.072], [5.338, 8.57, 22.888], [5.339, 5.85, 22.704], [1.842, 7.105, 24.285], [1.84, 5.851, 22.704], [2.823, 3.505, 16.69], [5.242, 8.715, 20.485], [5.336, 1.85, 24.277], [6.977, 9.785, 21.105], [3.586, 0.556, 24.642], [0.247, 8.756, 17.402], [7.087, 9.687, 23.174], [0.088, 4.442, 23.191], [1.836, 3.325, 22.895], [5.404, 5.521, 20.593], [7.085, 2.997, 24.711], [8.835, 1.85, 24.279], [8.838, 3.328, 22.898], [8.908, 8.727, 19.735], [0.774, 0.055, 16.82], [5.326, 4.319, 18.904], [7.087, 8.251, 24.707], [1.832, 0.601, 22.69], [8.842, 5.856, 22.71], [8.835, 0.603, 22.69], [1.84, 8.572, 22.887], [1.912, 7.405, 19.083], [0.086, 2.996, 24.713], [5.336, 0.599, 22.689], [3.555, 4.555, 20.963], [3.588, 4.44, 23.184], [0.463, 8.718, 19.41], [0.198, 4.566, 21.098], [1.292, 1.209, 20.778], [3.59, 8.253, 24.706], [1.827, 5.953, 20.518], [3.414, 3.57, 18.804], [8.711, 6.986, 20.756], [4.732, 6.554, 16.369], [2.867, 2.022, 19.903], [5.339, 7.103, 24.286], [6.851, 3.909, 15.578], [3.638, 9.886, 20.912], [0.885, 6.347, 15.274], [7.085, 0.555, 24.646], [3.591, 5.808, 24.658], [9.166, 0.549, 16.253], [5.063, 9.396, 18.672], [1.112, 2.17, 17.105], [3.589, 9.688, 23.17], [9.095, 5.732, 19.365], [4.078, 7.028, 20.449], [7.089, 5.808, 24.664], [6.481, 9.527, 14.906], [8.839, 8.574, 22.896], [0.248, 7.296, 20.939], [8.964, 3.811, 20.147], [5.338, 3.324, 22.892], [0.096, 5.809, 24.667], [1.835, 1.85, 24.278], [7.405, 1.924, 20.159], [6.632, 2.571, 18.494], [3.618, 0.262, 18.711], [4.669, 1.889, 18.157], [0.09, 9.69, 23.172], [0.083, 0.555, 24.647], [8.841, 7.106, 24.292], [8.611, 0.274, 20.481], [7.088, 4.442, 23.189], [1.477, 0.034, 19.102], [3.586, 2.997, 24.707], [0.093, 8.252, 24.706], [10.046, 2.026, 20.497], [5.793, 6.509, 16.848], [8.694, 4.938, 14.614], [1.877, 4.78, 18.887], [2.312, 7.898, 14.304], [7.308, 0.969, 17.405], [6.839, 6.468, 17.33], [8.298, 8.173, 15.396], [0.146, 6.116, 17.707], [3.16, 8.075, 17.381], [9.258, 0.505, 18.428], [1.816, 2.858, 16.295], [8.307, 3.537, 18.289], [8.56, 0.677, 17.337], [2.806, 10.33, 16.957], [1.591, 7.126, 14.773], [6.659, 7.143, 20.514], [7.782, 4.416, 15.094], [0.83, 0.352, 14.857], [7.403, 8.87, 15.149], [0.067, 10.046, 21.094]]}, "structure_after_r2SCAN": {"cell_angstrom": [10.5, 10.5, 30.0], "elements": "Si O O Si O O O O O O O O O O Si O O O O Si O Si O Si O O O Si O O Si O Si Si O O O O O Si O O Si Si Si Si Si O O O O O O Si Si O O O Si Si Si Si O O O O O O Si Si O O O O O Hf O O Hf Hf O O O Hf Hf O Hf O Hf O O Hf O O O O O O O O O O Hf Hf O Hf O Hf Hf Hf O O Hf O O O O O O O O Hf O O O O O O Hf O O Hf O Hf Hf O Hf O Hf Hf Hf O O O O C O O O O O O Ag Ag O C O C O C O C O C O", "tags": "011000001100101101111111010100100110011011101011111001101100001100000110122221121212221222111222221221211121111121112211121121211222111122212122111111111111111111111", "positions_angstrom": [[5.218, 5.362, 8.052], [1.123, 6.152, 11.764], [8.038, 3.892, 9.281], [4.324, 3.213, 6.164], [1.137, 1.319, 5.979], [6.629, 0.207, 6.182], [0.399, 10.289, 8.134], [4.559, 6.758, 7.493], [2.339, 4.741, 9.818], [1.823, 1.473, 12.915], [2.836, 3.386, 5.522], [2.194, 7.564, 6.709], [0.802, 8.076, 9.973], [7.838, 1.337, 8.299], [1.62, 3.335, 9.378], [9.545, 6.014, 10.115], [4.456, 1.588, 6.292], [9.138, 9.414, 9.887], [6.061, 6.932, 11.65], [8.638, 1.577, 12.286], [5.387, 5.367, 9.633], [4.765, 9.446, 9.312], [2.216, 2.191, 10.376], [5.838, 2.622, 11.762], [0.028, 6.51, 5.561], [9.132, 10.527, 12.42], [10.154, 7.907, 7.714], [0.032, 7.009, 10.952], [5.563, 3.87, 5.287], [4.366, 4.037, 7.586], [0.565, 1.725, 13.931], [4.326, 9.26, 6.341], [7.028, 4.199, 5.989], [9.418, 4.724, 9.134], [9.625, 7.906, 11.962], [3.38, 8.829, 8.705], [7.637, 2.713, 6.198], [6.03, 8.354, 9.339], [4.334, 2.075, 12.069], [1.472, 2.885, 6.258], [3.758, 5.999, 11.613], [7.25, 9.14, 11.677], [6.029, 8.402, 10.986], [0.607, 7.782, 6.391], [2.379, 5.221, 11.383], [0.201, 0.11, 6.512], [8.837, 9.246, 11.491], [5.797, 4.254, 11.97], [9.761, 2.358, 13.156], [7.075, 1.994, 12.662], [4.738, 9.471, 10.961], [1.792, 2.91, 7.85], [9.182, 0.542, 6.201], [5.27, 5.59, 11.219], [7.714, 2.326, 9.571], [9.522, 5.233, 7.61], [6.216, 2.279, 10.215], [2.406, 3.91, 12.321], [10.381, 8.952, 8.946], [7.81, 1.194, 6.697], [5.103, 0.162, 6.734], [3.623, 8.076, 7.28], [0.047, 3.642, 9.559], [8.763, 1.853, 10.7], [5.194, 0.178, 8.341], [0.514, 9.245, 5.677], [6.644, 5.122, 7.284], [0.252, 3.848, 5.785], [9.777, 5.136, 6.023], [2.73, 2.363, 11.928], [1.06, 2.964, 14.948], [8.309, 4.967, 5.302], [5.939, 4.491, 21.015], [4.078, 8.593, 22.795], [4.079, 5.874, 22.61], [0.581, 7.128, 24.192], [0.58, 5.875, 22.61], [2.106, 3.916, 16.646], [4.066, 8.701, 20.442], [4.076, 1.873, 24.184], [5.791, 9.792, 21.027], [2.326, 0.58, 24.548], [-0.871, 8.919, 17.226], [5.827, 9.711, 23.081], [-1.172, 4.466, 23.098], [0.575, 3.348, 22.802], [4.185, 5.534, 20.478], [5.824, 3.02, 24.618], [7.575, 1.873, 24.186], [7.578, 3.351, 22.805], [7.706, 8.756, 19.578], [-0.049, 0.082, 16.709], [4.17, 4.312, 18.833], [5.827, 8.275, 24.614], [0.571, 0.625, 22.597], [7.582, 5.879, 22.616], [7.574, 0.626, 22.597], [0.58, 8.595, 22.794], [0.472, 7.212, 18.869], [-1.175, 3.02, 24.62], [4.076, 0.622, 22.596], [2.32, 4.603, 20.855], [2.328, 4.463, 23.091], [-0.765, 8.733, 19.221], [-1.076, 4.58, 21.02], [0.062, 1.213, 20.672], [2.329, 8.277, 24.613], [0.478, 5.868, 20.406], [2.245, 3.53, 18.825], [7.506, 7.103, 20.73], [3.977, 7.103, 16.184], [1.747, 1.966, 19.95], [4.078, 7.127, 24.193], [5.418, 3.697, 16.014], [2.406, 9.826, 20.82], [-0.655, 6.065, 15.479], [5.824, 0.578, 24.553], [2.331, 5.832, 24.565], [8.44, 0.982, 16.248], [4.065, 9.518, 18.694], [0.786, 2.194, 17.069], [2.329, 9.711, 23.077], [7.751, 5.76, 19.41], [2.921, 7.042, 20.099], [5.829, 5.832, 24.571], [6.112, 9.676, 14.553], [7.579, 8.598, 22.803], [-0.969, 7.339, 20.855], [7.667, 3.805, 20.129], [4.078, 3.347, 22.799], [-1.164, 5.832, 24.574], [0.574, 1.873, 24.185], [6.189, 1.923, 19.95], [5.448, 2.619, 18.279], [2.523, 0.258, 18.742], [3.523, 1.883, 18.107], [-1.17, 9.713, 23.079], [-1.177, 0.578, 24.554], [7.581, 7.13, 24.199], [7.389, 0.295, 20.354], [5.827, 4.465, 23.096], [0.307, 0.071, 18.973], [2.326, 3.021, 24.614], [-1.167, 8.276, 24.612], [8.82, 2.052, 20.438], [5.097, 7.057, 16.508], [7.509, 4.287, 15.189], [0.579, 4.561, 18.866], [0.906, 7.676, 14.878], [6.366, 1.207, 17.061], [6.217, 6.987, 16.806], [8.149, 8.536, 14.588], [-1.29, 5.422, 17.716], [2.156, 7.83, 17.622], [8.051, 0.529, 18.369], [1.322, 3.015, 16.234], [7.162, 3.619, 18.227], [7.618, 0.913, 17.21], [1.874, 10.095, 17.002], [0.119, 6.888, 15.186], [5.456, 7.143, 20.57], [6.488, 3.978, 15.62], [0.24, 0.427, 14.769], [7.136, 9.117, 14.576], [-1.149, 10.055, 20.973]]}, "run_times": ["melt and quench of 2 cells with the learned potential PET-MAD, 64 runs (165 atoms): 2,186 to 5,695 s each on 4 vCPUs (AMD EPYC, Intel Xeon).", "r²SCAN relaxation, 126 runs (165 atoms): 220 to 1,682 s each on 16 vCPUs (AMD EPYC, Intel Xeon).", "HSE06 single point, 4 runs (165 atoms): 579 to 944 s each on 16 vCPUs (AMD EPYC, Intel Xeon)."]}